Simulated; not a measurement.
{"material": "AlN with Zn on 8.33% of the cation sites and Si on 8.33% of the cation sites, as a (0001) film at -3% biaxial strain", "series": ["AlN with 4 X on cation sites and 4 Si on cation sites, in a cell of 48 formula units, as a film at -3% strain: the element X changes", "AlN with 4 Zn on cation sites and 4 X on cation sites, in a cell of 48 formula units, as a film at -3% strain: the element X changes", "AlN with 4 Zn on cation sites and 4 Si on cation sites, in a cell of 48 formula units, as a film: the strain changes", "AlN with n Zn on cation sites and n Si on cation sites, in a cell of 48 formula units, as a film at -3% strain: the number n changes"], "method": "Plane-wave PAW DFT in our DFT code, with static nuclei, in a neutral periodic cell of 48 formula units, Al40Zn4Si4N48. Structures were searched with the learned potential PET-MAD, which also proposed the steps, and relaxed on r²SCAN+rVV10's forces at the k-point (¼, ¼, ¼). Values in r²SCAN, PBEsol and LDA are each relaxed again in that functional, on its own lattice, and HSE06's are single points on the r²SCAN+rVV10 structures. Energies, gaps and charges are taken on four k-points that include Γ, after a search for lower electronic states, which also tries spin in the main method, and in the others if the gap is narrow. A gap is between the last filled and the first empty level there, a defect's included. The smooth cutoff is centred at 570 eV, or 510 eV in HSE06. The film is a bulk cell with no surfaces, whose plane is held at this strain from the same composition's stress-free wurtzite phase (positive is tensile). Its height is free. The cations are in one fixed quasi-random arrangement. Coordinations are Hoppe's effective ones, with their weighted bond lengths. The layered structure is the wurtzite's own cell, relaxed with each column's mean buckling held at zero, so it needn't be a minimum. Two cells' levels are lined up by the mean electrostatic potential at their N atoms. There is no vibrational, surface or interface energy.", "known_errors": ["The checks against measurements give mean differences, for r²SCAN+rVV10 unless another method is named. Our marks were set beforehand. A value's is in brackets, and changes between compositions or stresses have to be within 50% of their size, with 80% going the right way.", "The lattice constant a, against AlScN and GaScN films: 0.8% off on 13 values (mark 1%); the changes are 31% off; 9 of 9 go the right way. This met our marks.", "The ratio c/a, against AlScN, AlBN, GaScN and ZnMgO films: 0.9% off on 20 values (mark 1.5%); the changes are 33% off; 12 of 12 go the right way. This met our marks.", "The HSE06 gap, against AlScN, AlBN, AlYN and ZnMgO films: 12% off on 13 values (mark 10%); the changes are 39% off; 7 of 8 go the right way. This missed our marks.", "The dopant's share past which rock salt is lower than wurtzite, against where it first appears in films: 33% off on 4 values (mark 25%). This missed our marks. It's 49% against 35 to 40% in AlScN, 37% against 58% in ZnMgO, and 19% against 30% in AlCrN.", "Other dopants weren't checked, nor the effects of vacancies or strain.", "VASP's r²SCAN+rVV10 differs by 1% on 7 energies (of 339 meV per formula unit on average).", "In undoped crystals, on 33 energies (of 350 meV per formula unit on average), the differences from the RPA are 3% for r²SCAN+rVV10, 5% for r²SCAN, 9% for PBEsol, 6% for LDA and 4% for HSE06.", "A doped cell's stress-free phases are searched twice, the second time harder. So a lower form may remain.", "Another quasi-random arrangement of the dopants changed 36 energies between phases by 5% on average, and 27 meV per formula unit at most."], "energy_over_the_wurtzite_phase_meV_per_formula_unit": {"layered hexagonal (held flat)": {"r²SCAN+rVV10": 690.7, "r²SCAN": 683.9, "PBEsol": 650.8, "LDA": 672.0, "HSE06": 688.5, "methods_agree_on_the_sign": "yes"}}, "lowest_of_these": {"r²SCAN+rVV10": "wurtzite", "r²SCAN": "wurtzite", "PBEsol": "wurtzite", "LDA": "wurtzite", "HSE06": "wurtzite"}, "changes": {"from": "AlN with Zn on 8.33% of the cation sites and Si on 8.33% of the cation sites, as a (0001) film at 0% biaxial strain", "the layered hexagonal (held flat) phase's energy over the wurtzite phase's, in meV per formula unit": {"r²SCAN+rVV10": 234.7, "r²SCAN": 223.8, "PBEsol": 235.3, "LDA": 247.2, "HSE06": 234.1, "methods_agree_on_the_sign": "yes"}, "the wurtzite phase's gap, in eV": {"r²SCAN+rVV10": 0.17, "r²SCAN": 0.17, "PBEsol": 0.13, "LDA": 0.1, "HSE06": 0.18, "methods_agree_on_the_sign": "yes"}, "the wurtzite phase's last filled and first empty levels, in eV": {"HSE06": [0.04, 0.22]}}, "phases": {"wurtzite": {"search": "PET-MAD relaxed 17 starts, of which 17 kept this phase, and r²SCAN+rVV10 refined 1.", "r²SCAN+rVV10": {"a_A": 3.008, "c_A": 5.069, "c_over_a": 1.685, "mean_u": 0.3724, "least_and_most_buckling_of_a_column_A": [0.57, 0.72], "volume_per_cation_site_A3": 19.85, "by_element": {"Al": {"coordination": 3.9, "bond_A": 1.855, "bader_charge_e": 2.5}, "Zn": {"coordination": 4.0, "bond_A": 1.979, "bader_charge_e": 1.1}, "Si": {"coordination": 4.0, "bond_A": 1.757, "bader_charge_e": 3.17}, "N": {"coordination": 3.9, "bond_A": 1.851, "bader_charge_e": -2.44}}, "mean_stress_in_the_plane_GPa": -16.0}, "r²SCAN": {"a_A": 3.012, "c_A": 5.074}, "PBEsol": {"a_A": 3.016, "c_A": 5.083}, "LDA": {"a_A": 2.992, "c_A": 5.044}, "gap_eV": {"r²SCAN+rVV10": 4.02, "r²SCAN": 4.03, "PBEsol": 3.33, "LDA": 3.54, "HSE06": 4.87}}, "layered hexagonal (held flat)": {"r²SCAN+rVV10": {"a_A": 3.008, "c_A": 4.83, "c_over_a": 1.606, "mean_u": 0.5, "least_and_most_buckling_of_a_column_A": [0.0, 0.0], "volume_per_cation_site_A3": 18.92, "by_element": {"Al": {"coordination": 3.2, "bond_A": 1.769, "bader_charge_e": 2.52}, "Zn": {"coordination": 3.1, "bond_A": 1.842, "bader_charge_e": 1.07}, "Si": {"coordination": 3.1, "bond_A": 1.654, "bader_charge_e": 3.16}, "N": {"coordination": 3.2, "bond_A": 1.764, "bader_charge_e": -2.45}}, "mean_stress_in_the_plane_GPa": -48.1}, "r²SCAN": {"a_A": 3.012, "c_A": 4.977}, "PBEsol": {"a_A": 3.016, "c_A": 4.763}, "LDA": {"a_A": 2.992, "c_A": 4.707}, "gap_eV": {"r²SCAN+rVV10": 3.62, "r²SCAN": 3.46, "PBEsol": 3.02, "LDA": 3.29, "HSE06": 4.36}, "last_filled_and_first_empty_levels'_shifts_from_the_wurtzite_phase_eV": {"HSE06": [0.6, 0.09]}}}, "r²SCAN+rVV10_structure_of_the_wurtzite_phase": {"cell_A": [[9.023, 0.0, 0.0], [0.0, 10.419, 0.0], [0.0, 0.0, 10.137]], "fractional_positions": {"Al": "0.9982 0.9996 0.9980; 0.1676 0.2494 0.9972; 0.0010 0.1662 0.2497; 0.1654 0.4138 0.2514; 0.0028 0.9998 0.5010; 0.1694 0.2478 0.5021; 0.9997 0.1671 0.7497; 0.1698 0.4174 0.7461; 0.0008 0.4991 0.9965; 0.1682 0.7505 0.9979; 0.9988 0.6660 0.2536; 0.1680 0.9183 0.2506; 0.0004 0.5010 0.5035; 0.1637 0.7520 0.5020; 0.0006 0.6675 0.7503; 0.1658 0.9164 0.7517; 0.3355 0.9986 0.9954; 0.5013 0.2496 0.9987; 0.3339 0.1651 0.2483; 0.4985 0.4155 0.2492; 0.4964 0.2486 0.5021; 0.3351 0.1659 0.7508; 0.3324 0.5005 0.0001; 0.4999 0.7483 0.9952; 0.5009 0.9193 0.2521; 0.5007 0.7518 0.4995; 0.5005 0.9155 0.7501; 0.8317 0.2508 0.9963; 0.6642 0.1670 0.2524; 0.6635 0.0003 0.5005; 0.8332 0.2478 0.5005; 0.6650 0.1674 0.7486; 0.8323 0.4168 0.7493; 0.6676 0.5002 0.9963; 0.8322 0.7515 0.9958; 0.8317 0.9192 0.2548; 0.6658 0.5001 0.4999; 0.8344 0.7522 0.5025; 0.6664 0.6667 0.7476; 0.8336 0.9174 0.7487", "Zn": "0.3324 0.0007 0.5063; 0.4995 0.4181 0.7528; 0.3346 0.6676 0.7518; 0.6676 0.0009 0.0009", "Si": "0.3329 0.6636 0.2503; 0.3319 0.4980 0.4975; 0.8354 0.4166 0.2512; 0.6689 0.6663 0.2533", "N": "0.9983 0.9989 0.1856; 0.1660 0.2513 0.1841; 0.0008 0.1688 0.4347; 0.1718 0.4213 0.4367; 0.0002 0.0024 0.6859; 0.1664 0.2500 0.6871; 0.9993 0.1679 0.9375; 0.1679 0.4173 0.9354; 0.9918 0.4959 0.1904; 0.1755 0.7429 0.1921; 0.9981 0.6643 0.4359; 0.1583 0.9108 0.4299; 0.9999 0.4992 0.6870; 0.1572 0.7543 0.6824; 0.0005 0.6656 0.9408; 0.1651 0.9162 0.9401; 0.3344 0.9975 0.1837; 0.5007 0.2520 0.1867; 0.3324 0.1766 0.4288; 0.4923 0.4232 0.4359; 0.3322 0.9991 0.7005; 0.4990 0.2431 0.6821; 0.3339 0.1676 0.9384; 0.4992 0.4190 0.9529; 0.3307 0.5070 0.1929; 0.5015 0.7366 0.1951; 0.3328 0.6577 0.4274; 0.5063 0.9107 0.4314; 0.3250 0.4976 0.6633; 0.5098 0.7525 0.6785; 0.3326 0.6649 0.9492; 0.4941 0.9094 0.9346; 0.6676 0.0012 0.1978; 0.8319 0.2614 0.1898; 0.6658 0.1702 0.4366; 0.8340 0.4166 0.4250; 0.6677 0.0006 0.6856; 0.8343 0.2518 0.6842; 0.6673 0.1769 0.9316; 0.8344 0.4185 0.9368; 0.6764 0.5045 0.1957; 0.8237 0.7456 0.1905; 0.6683 0.6651 0.4248; 0.8338 0.9173 0.4390; 0.6769 0.5046 0.6788; 0.8338 0.7495 0.6859; 0.6674 0.6653 0.9369; 0.8425 0.9117 0.9315"}}, "run_times": ["one phase's search with PET-MAD, and its r²SCAN+rVV10 relaxations in our DFT code (96 atoms): 165 s on 4 vCPUs (AMD EPYC).", "one phase's search with PET-MAD, and its r²SCAN+rVV10 relaxations in our DFT code (96 atoms): 112 s on 8 vCPUs (AMD EPYC).", "one phase's r²SCAN+rVV10 relaxations in our DFT code as a clamped film, with starts and steps from PET-MAD (96 atoms): 68 s on 8 vCPUs (AMD EPYC).", "one route's r²SCAN+rVV10 relaxations and elastic bands in our DFT code, with starts and steps from PET-MAD (96 atoms): 1,013 s on 8 vCPUs (Intel Xeon).", "r²SCAN+rVV10 single points in our DFT code, with a search for lower electronic states and Bader charges (96 atoms): 363 s on 8 vCPUs (Intel Xeon).", "the phases, bands and saddle relaxed again in r²SCAN, in our DFT code, with steps from PET-MAD (96 atoms): 978 s on 8 vCPUs (Intel Xeon).", "r²SCAN single points in our DFT code, with a search for lower electronic states (96 atoms): 75 s on 8 vCPUs (Intel Xeon).", "the phases, bands and saddle relaxed again in PBEsol, in our DFT code, with steps from PET-MAD (96 atoms): 571 s on 8 vCPUs (AMD EPYC).", "PBEsol single points in our DFT code, with a search for lower electronic states (96 atoms): 85 s on 8 vCPUs (Intel Xeon).", "the phases, bands and saddle relaxed again in LDA, in our DFT code, with steps from PET-MAD (96 atoms): 530 s on 8 vCPUs (AMD EPYC).", "LDA single points in our DFT code, with a search for lower electronic states (96 atoms): 72 s on 8 vCPUs (Intel Xeon).", "HSE06 single points in our DFT code, with a search for lower electronic states (96 atoms): 23 s on one H100."]}